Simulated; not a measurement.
{"material": "MnAs on AlN(10-10)", "family": "contacts to nitride semiconductors", "design": {"semiconductor": "AlN", "face": "(10-10)", "contact": "MnAs"}, "method": "Our DFT code. The contact is strained by up to 7% to fit the semiconductor's face, in up to eight orientations. For each, the learned potential PET-MAD searches where the two crystals end and how their outer atoms lie. Cells are ranked by its interface energy plus its energy for straining 1 nm of the contact. The lowest four, of those within 0.4 J/m² of the lowest, are relaxed in r²SCAN with PAW at 480 eV. Each alternates semiconductor and contact, with no vacuum and two interfaces, which are searched separately. Unless the face is polar, its barrier is the mean of the two. The electrostatic potential in the semiconductor's middle places the bulk's HSE06 band edges against r²SCAN's Fermi level, and the result is the mean over the cells. A cell's k-mesh is shifted to leave out the zone's centre and its other high-symmetry points, so that r²SCAN's narrow gap holds the Fermi level back less. VASP supplied the edges' small steps from the k-mesh to the true extrema, and the valence edge's rise by spin–orbit coupling.", "check_against_measurements": {"summary": "This method failed its comparison with measurements on such contacts. Against published electron barriers of 13 contacts on GaN and AlN, it was 1.16 eV off (root mean square), though studies of n-type and p-type layers differ by more than that among themselves. Within one study, the difference between two contacts was 1.00 eV off, which is worse than the 0.42 eV of predicting none. AlGaN₂, BN, most compounds and interface energies are unchecked. That comparison came before the search was made to favour stoichiometric faces, and a rerun of most of its cases was still worse than predicting none. The calculated gaps of GaN and AlN are 3.15 and 5.61 eV, against a measured 3.43 (Liu et al., MRS Proceedings) and 6.02 (Physical Review B 82, 075208, 2010). So these values are this method's, and aren't known to be a real contact's.", "properties": {}}, "no_result": "1 of its 1 cells gave no result, as their electrons didn't reach self-consistency, their distances or energies were impossible, or their runs were lost.", "run_times": ["structure search with the learned potential PET-MAD (202 atoms): 818 s on 16 vCPUs (Intel Xeon)."]}